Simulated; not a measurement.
{"formula": "BaSrAs2", "space_group": "P-62m", "property": "band gap under pressure", "method": {"name": "r²SCAN+rVV10, from cells of slightly less and more volume with the shape and atoms relaxed, at 0 K", "program": "dft", "known_error": "In our tests of r²SCAN on nine mostly stiff crystals without moments, the gap's dE/d ln V was on average 1.0 eV from the measured one and its dE/dP 7 meV per GPa, though a soft crystal's error per GPa can be many times that."}, "caution": "Some of these results are doubtful; see the notes after them.", "values": {"gap_slope_with_pressure_meV_per_GPa": 8.7, "gap_slope_with_log_volume_eV": -0.36, "least_direct_gap_slope_with_log_volume_eV": 0.47, "hydrostatic_bulk_modulus_GPa": 41.3}, "structure": {"cell": {"a": 8.446, "c": 6.439}, "sites": [["Ba", "3f", 0.3595, 0, 0], ["Sr", "3g", 0.6901, 0, 0.5], ["As", "2e", 0, 0, 0.1976], ["As", "4h", "1/3", "2/3", 0.3052]], "relaxed_in": "r²SCAN+rVV10", "starting_structure": "a calculated one from the Open Quantum Materials Database"}, "ground_state": {"method": "r²SCAN+rVV10", "program": "dft", "energy_above_hull_meV_per_atom": 3, "band_gap_eV": 0.56, "magnetic_order": "none"}, "notes_on_the_results": {"notes": ["With 2% less and more volume (steps of 0.02 in ln V), and the shape and atoms relaxed, the pressure changes by +0.86 and −0.79 GPa, which is a bulk modulus of 41.3 GPa. Each 1% of volume changes a by 0.34% and c by 0.32%.", "The r²SCAN+rVV10 gap changes by +7 meV when squeezed and by −8 meV when stretched, so dE/d ln V is −0.36 eV and dE/dP is 8.7 meV per GPa.", "The least direct gap changes by −11 meV when squeezed and by +8 meV when stretched, so its dE/d ln V is 0.47 eV and its dE/dP is −11.3 meV per GPa.", "A slope of under 1 eV in the volume is within the method's error, so even its sign is unsure.", "The remaining notes are on the crystal's structure and ground state.", "At its size, the gap in r²SCAN+rVV10 is typically 20 to 40% too narrow, by our tests, and can be under half the real one."]}, "run_times": {"this_property": ["r²SCAN+rVV10 relaxation in a fixed cell, 5 runs (12 atoms, 150 k-points): from 12 s (1 step) to 25 s (4 steps) on 16 vCPUs (AMD EPYC), summing to 88 s.", "r²SCAN+rVV10 single point with band energies, 3 runs (12 atoms, 80 k-points, bands at 28 k-points): 12 to 13 s each on 16 vCPUs (AMD EPYC), summing to 38 s.", "Together these used 34 vCPU-minutes."]}}